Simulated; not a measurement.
{"material": "amorphous Hf₅₇La₄₃ oxide", "family": "amorphous high-κ oxides", "design": {"base": "Hf", "second": "La", "second_percent": 43, "third": null, "third_percent": 0, "fourth": null, "fourth_percent": 0, "nitrogen": 0}, "nominal_atomic_percent": {"Hf": 20.47, "La": 15.44, "O": 64.09}, "method": "One cell of this glass, which learned potentials quenched from the melt and DFT then relaxed. One cell's values scatter about the glass's. Springs kept the hot anions from pairing. So fast a quench leaves more disorder than a real glass has, and the composition may really crystallise or unmix. VASP then calculated the cells in r²SCAN+rVV10 at one k-point, without spin. A cell counts as relaxed if no force is over 0.15 eV/Å. A learned potential proposes how the ions follow a strain or a field, and directions in which it slides are pinned. That can leave one cell's modulus a fifth too high. The moduli are Voigt's averages, an upper bound. Neighbours are counted within 1.32 times the cation's usual distance to its three nearest anions, and their means are over the cations. The mean bond length averages each kind of bond's median. The formation energy is from the elements' crystals and molecules, whose runs had their own cutoff and k-meshes, with no correction. The electrons' responses are plain r²SCAN's. The spectrum is of independent electrons on a finer mesh, with the empty bands raised by HSE06's shift. Tauc's line is fitted where α is 30,000 to 200,000 per cm, and no gap is given where it ends well below the cells' lowest transitions. The index is at 633 nm, from ε∞ in a finite field, with that spectrum's dispersion.", "check_against_measurements": {"summary": "Against measurements on dense films and bulk glasses of oxides and oxynitrides, this method's mean error, and its root-mean-square error in a change, were: density 1% low and 5% (45 cases); Young's modulus 18% low and 21% (29 cases); index 1% high and 3% (34 cases); dielectric constant κ 3% low and 37% (76 cases); Tauc gap 13% low and 23% (31 cases, and 1 with no value). Over amorphous materials of all sorts, they were 1% high and 2% for 50 bond lengths, and 1% high and 13% for 53 coordination numbers. No formation energy or thermal conductivity was compared.", "properties": {"density": {"bar": "met", "least_change_taken_as_resolved": "12%"}, "Young's modulus": {"bar": "missed, with an error in a change of 21% (23% among films), against a bar of 11% and 64% for predicting no change", "least_change_taken_as_resolved": "26%"}, "refractive index": {"bar": "missed, with an error in a change of 4.1% among films, against a bar of 3.5% and 19% for predicting no change", "least_change_taken_as_resolved": "7%"}, "dielectric constant κ": {"bar": "missed, with an error in a change of 37% (45% among films), against a bar of 15% and 90% for predicting no change", "least_change_taken_as_resolved": "57%"}, "Tauc gap": {"bar": "missed, with an error in a change of 23%, against a bar of 9% and 39% for predicting no change", "least_change_taken_as_resolved": "26%"}, "mean bond length": {"bar": "missed, with an error in a change of 2.7% among films, against a bar of 2% and 22% for predicting no change", "least_change_taken_as_resolved": "4%"}, "mean coordination number": {"bar": "missed, with an error in a change of 13% (15% among films), against a bar of 10% and 69% for predicting no change", "least_change_taken_as_resolved": "17%"}}}, "known_limit": "In the comparison with measurements, five of nine films with much La or Zr had a calculated κ of 1.6 to 1.8 times the measured one, though two of LaLuO₃ had a third too little. So a rise in κ that comes from adding either may not be real.", "atoms_in_the_cell": {"Hf": 21, "La": 16, "O": 66}, "density_g_per_cm3": 7.892, "youngs_modulus_gpa": 89.933, "mean_coordination": 6.486, "mean_bond_length_angstrom": 2.281, "formation_energy_ev_per_atom": -3.758, "bulk_modulus_gpa": 101.599, "shear_modulus_gpa": 33.248, "failures": [], "structure_from_the_learned_potential": {"cubic_cell_side_angstrom": 11.416, "positions_angstrom": {"Hf": [[5.357, 2.244, 5.854], [3.891, 0.914, 10.92], [3.67, 9.426, 9.748], [5.925, 6.113, 1.736], [3.272, 8.898, 5.821], [9.36, 5.579, 9.114], [3.992, 3.898, 0.774], [4.088, 6.256, 4.154], [5.848, 0.831, 2.165], [1.695, 7.172, 10.111], [10.33, 3.007, 7.369], [10.577, 3.472, 4.175], [8.898, 0.362, 2.671], [3.933, 5.555, 7.345], [1.968, 3.242, 5.923], [9.241, 0.841, 10.166], [6.311, 6.728, 10.081], [9.272, 6.479, 3.094], [10.075, 7.631, 11.278], [6.897, 3.622, 3.457], [0.305, 2.471, 1.489]], "La": [[3.633, 8.897, 1.875], [7.321, 9.828, 11.35], [0.777, 10.436, 0.244], [1.523, 3.293, 9.674], [8.982, 0.153, 6.062], [8.723, 3.78, 0.534], [6.835, 9.348, 4.162], [1.428, 11.146, 7.657], [9.545, 8.938, 8.208], [0.314, 9.107, 4.249], [5.948, 10.369, 7.652], [6.372, 3.281, 8.944], [0.55, 6.278, 7.046], [7.563, 5.691, 6.072], [2.681, 0.682, 3.51], [1.223, 5.813, 1.819]], "O": [[4.59, 10.858, 2.879], [7.823, 5.412, 1.985], [4.531, 11.3, 9.343], [10.004, 5.587, 11.12], [9.253, 7.886, 1.632], [1.617, 9.368, 9.572], [3.327, 1.783, 5.673], [1.928, 5.37, 10.876], [7.25, 10.585, 2.087], [11.409, 4.267, 5.898], [3.25, 10.478, 0.103], [7.6, 4.983, 10.114], [5.92, 5.366, 3.929], [1.348, 8.132, 6.198], [1.553, 9.741, 2.387], [2.218, 4.412, 7.662], [9.344, 0.097, 0.656], [10.836, 4.345, 2.228], [9.392, 6.611, 7.319], [9.999, 1.312, 8.354], [5.132, 5.522, 11.267], [0.9, 2.132, 7.296], [7.518, 0.345, 4.28], [8.355, 7.443, 9.838], [5.824, 0.338, 0.214], [11.181, 6.78, 3.6], [5.765, 3.938, 1.716], [1.973, 1.008, 10.046], [10.246, 1.918, 2.844], [3.473, 9.626, 7.681], [3.347, 7.893, 11.066], [5.641, 8.645, 9.517], [5.733, 5.804, 8.313], [3.055, 4.95, 5.318], [3.687, 5.61, 2.178], [1.163, 2.789, 4.048], [10.886, 10.317, 6.874], [9.906, 10.576, 3.899], [4.783, 3.646, 7.171], [4.083, 1.852, 1.407], [4.1, 2.967, 10.363], [10.763, 2.363, 11.17], [11.149, 7.111, 9.25], [6.896, 3.482, 5.473], [8.228, 7.349, 4.463], [0.595, 7.706, 0.453], [6.379, 1.23, 7.183], [10.993, 4.388, 8.713], [8.866, 4.634, 4.18], [2.846, 7.828, 3.965], [2.743, 6.827, 8.397], [5.073, 9.791, 5.514], [2.138, 10.511, 5.24], [8.561, 4.074, 7.794], [9.731, 2.296, 5.569], [1.24, 0.808, 1.67], [8.08, 10.842, 9.318], [7.863, 9.559, 6.548], [1.969, 3.544, 1.173], [10.157, 9.497, 10.514], [5.393, 2.195, 3.785], [4.507, 7.037, 6.031], [7.635, 2.092, 2.209], [6.494, 7.624, 0.524], [7.935, 2.226, 10.362], [5.362, 7.657, 3.004]]}}, "structure_relaxed_by_dft": {"cubic_cell_side_angstrom": 11.392, "positions_angstrom": {"Hf": [[5.377, 2.208, 5.816], [3.853, 0.927, 10.864], [3.68, 9.42, 9.727], [5.893, 6.093, 1.745], [3.294, 8.899, 5.802], [9.334, 5.549, 9.082], [3.934, 3.942, 0.722], [4.064, 6.258, 4.154], [5.809, 0.836, 2.084], [1.73, 7.143, 10.105], [10.308, 2.995, 7.357], [10.538, 3.471, 4.185], [8.864, 0.365, 2.674], [3.925, 5.555, 7.321], [1.959, 3.241, 5.914], [9.226, 0.841, 10.147], [6.3, 6.722, 10.076], [9.255, 6.436, 3.107], [10.088, 7.578, 11.242], [6.86, 3.599, 3.421], [0.28, 2.473, 1.517]], "La": [[3.63, 8.877, 1.861], [7.378, 9.759, 11.343], [0.774, 10.438, 0.236], [1.492, 3.289, 9.674], [8.987, 0.143, 6.062], [8.693, 3.766, 0.524], [6.829, 9.336, 4.164], [1.449, 11.122, 7.634], [9.528, 8.903, 8.195], [0.332, 9.1, 4.246], [5.963, 10.364, 7.669], [6.33, 3.269, 8.927], [0.553, 6.278, 7.015], [7.479, 5.667, 6.05], [2.706, 0.717, 3.499], [1.215, 5.809, 1.863]], "O": [[4.58, 10.834, 2.844], [7.781, 5.361, 2.012], [4.423, 11.328, 9.239], [10.004, 5.539, 11.09], [9.255, 7.824, 1.623], [1.63, 9.329, 9.554], [3.33, 1.801, 5.664], [2.081, 5.345, 10.871], [7.224, 10.574, 2.086], [11.386, 4.249, 5.904], [3.256, 10.464, 0.098], [7.571, 4.981, 10.099], [5.871, 5.324, 3.93], [1.372, 8.133, 6.187], [1.541, 9.712, 2.363], [2.253, 4.358, 7.664], [9.33, 0.081, 0.66], [10.776, 4.363, 2.238], [9.353, 6.598, 7.307], [10.0, 1.3, 8.346], [5.119, 5.517, 11.236], [0.901, 2.108, 7.272], [7.518, 0.377, 4.292], [8.352, 7.424, 9.853], [5.798, 0.313, 0.144], [11.156, 6.754, 3.666], [5.699, 3.937, 1.697], [1.906, 0.995, 10.067], [10.178, 1.939, 2.845], [3.499, 9.552, 7.669], [3.39, 7.871, 11.028], [5.664, 8.665, 9.517], [5.706, 5.821, 8.309], [2.971, 5.0, 5.323], [3.66, 5.62, 2.176], [1.15, 2.797, 4.018], [10.881, 10.27, 6.866], [9.888, 10.563, 3.895], [4.838, 3.688, 7.066], [4.054, 1.862, 1.363], [4.066, 2.97, 10.294], [10.717, 2.34, 11.157], [11.144, 7.076, 9.247], [6.915, 3.427, 5.423], [8.174, 7.314, 4.443], [0.633, 7.653, 0.467], [6.384, 1.252, 7.211], [10.979, 4.382, 8.689], [8.838, 4.63, 4.197], [2.834, 7.834, 3.957], [2.698, 6.795, 8.353], [5.08, 9.816, 5.515], [2.161, 10.515, 5.239], [8.538, 4.055, 7.781], [9.708, 2.288, 5.567], [1.225, 0.822, 1.69], [8.085, 10.798, 9.284], [7.854, 9.524, 6.529], [1.926, 3.55, 1.175], [10.146, 9.459, 10.517], [5.358, 2.162, 3.744], [4.54, 7.027, 6.012], [7.59, 2.084, 2.165], [6.47, 7.613, 0.547], [7.899, 2.211, 10.329], [5.35, 7.636, 3.031]]}}, "run_times": ["melt and quench on the learned potential PET-MAD-S 1.6 (with VASP's single points, to correct its pressure), 6 runs (103 atoms): 5,927 to 9,101 s each on 4 vCPUs (AMD EPYC).", "r²SCAN+rVV10 relaxation in VASP, 6 runs (103 atoms): 702 to 1,527 s each on 16 vCPUs (AMD EPYC, Intel Xeon).", "r²SCAN response to a field in VASP, 4 runs (103 atoms): 1,596 to 3,797 s each on 16 vCPUs (AMD EPYC, Intel Xeon).", "r²SCAN+rVV10 force constants in VASP, 4 runs (103 atoms): 1,064 to 2,229 s each on 16 vCPUs (AMD EPYC, Intel Xeon).", "r²SCAN+rVV10 elastic constants in VASP, 6 runs (103 atoms): 1,659 to 4,938 s each on 16 vCPUs (AMD EPYC, Intel Xeon).", "HSE06 levels in VASP, 4 runs (103 atoms): 371 to 652 s each on 16 vCPUs (AMD EPYC).", "r²SCAN optical spectrum in VASP, 4 runs (103 atoms): 1,037 to 1,834 s each on 16 vCPUs (AMD EPYC)."]}